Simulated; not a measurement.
{"series": "A radical breaks one of a surface atom's bonds (the etchant: Cl; the surface: Si(110), with one H on each top Si atom; the site: 1; the atom's end groups at first: Cl; the atom that the radical attacks: the reacting one; the kind of bond: one to the solid; the earlier steps' gas: HCl)", "what_changes": "the number of earlier steps on that atom, and where an atom has unlike bonds the one that breaks", "about": "These values are gathered from the members' own records, and the series may have further members that aren't given here. A pair of members is compared in the methods that have both. The methods disagree on it if two put it in opposite orders, each by more than any stated margin, and it's otherwise too close to tell if one is within that margin. Signs are counted likewise. A percentage is null where the mean size is within the margin. Agreement between methods doesn't show that they're right.", "quantities": [{"quantity": "the reaction energy, in eV", "methods_and_checks": [{"for": ["0, (*Si)(*SiH)₂SiCl, bond to *Si (a back bond)", "2, (*Si)SiCl₃, bond to *Si (a back bond)"], "about": "Plane-wave PAW DFT on slabs in the DFT code, with no zero-point terms. A learned potential proposed the structures, r²SCAN+rVV10 converged them, and any other method is a single point on those. For five abstractions of H from silanes and germane by H or Br atoms in the gas, whose measured activation energies are 0.03 to 0.22 eV, r²SCAN+rVV10 and HSE06-D3(BJ) gave no barrier, and CCSD(T) on r²SCAN+rVV10's paths was 67% too low, so all missed our mark. The highest step of one atom's removal didn't predict the measured activation energies of eight whole etches of Si and SiO₂, and missed our mark. Three of those, all by halogens or their atoms, had a stage for which no path to a stable product was found, and the other five were off by 0.8 eV on average (about 80%). RPBE has no dispersion term, so can put a state that dispersion binds, as it does a large adsorbed molecule, far too high. The methods' agreement is therefore also counted without it. A value “on a cluster” is a hybrid's on the slab, corrected to the named method on a cluster that is cut from it, and so isn't independent of that hybrid's."}, {"for": ["0, (*Si)(*SiH)₂SiCl, bond to *SiH (a chain bond)", "1, (*Si)(*SiH)SiCl₂, bond to *Si (a back bond)", "1, (*Si)(*SiH)SiCl₂, bond to *SiH (a chain bond)"], "about": "Plane-wave PAW DFT on slabs in the DFT code, with no zero-point terms. A learned potential proposed the structures, r²SCAN+rVV10 converged them, and any other method is a single point on those. For five abstractions of H from silanes and germane by H or Br atoms in the gas, whose measured activation energies are 0.03 to 0.22 eV, r²SCAN+rVV10 and HSE06-D3(BJ) gave no barrier, and CCSD(T) on r²SCAN+rVV10's paths was 67% too low, so all missed our mark. The highest step of one atom's removal didn't predict the measured activation energies of eight whole etches of Si and SiO₂, and missed our mark. Three of those, all by halogens or their atoms, had a stage for which no path to a stable product was found, and the other five were off by 0.8 eV on average (about 80%). RPBE has no dispersion term, so can put a state that dispersion binds, as it does a large adsorbed molecule, far too high. The methods' agreement is therefore also counted without it."}], "members": [{"member": "0, (*Si)(*SiH)₂SiCl, bond to *Si (a back bond)", "note": "Its own record lists a doubt.", "r²SCAN+rVV10": -1.73, "CCSD(T) on a cluster": -1.51, "HSE06-D3(BJ)": -1.66, "rev-vdW-DF2": -1.7, "RPBE": -1.37, "ωB97M-V on a cluster": -1.67}, {"member": "0, (*Si)(*SiH)₂SiCl, bond to *SiH (a chain bond)", "note": "Its value was withheld. A search for the etchant's first reaction there has a record of its own."}, {"member": "1, (*Si)(*SiH)SiCl₂, bond to *Si (a back bond)", "note": "Its own record lists a doubt. Earlier steps pressed their atoms into a tight place, and the value includes the relief of any strain there.", "r²SCAN+rVV10": -3.19, "HSE06-D3(BJ)": -3.0, "rev-vdW-DF2": -3.08, "RPBE": -3.14}, {"member": "1, (*Si)(*SiH)SiCl₂, bond to *SiH (a chain bond)", "note": "Its value was withheld. Earlier steps pressed their atoms into a tight place, and the value includes the relief of any strain there."}, {"member": "2, (*Si)SiCl₃, bond to *Si (a back bond)", "note": "Its own record lists a doubt. Earlier steps left its group in a pit, and the value includes the relief of any strain there.", "r²SCAN+rVV10": -4.4, "CCSD(T) on a cluster": -4.17, "HSE06-D3(BJ)": -4.0, "rev-vdW-DF2": -4.23, "RPBE": -5.43, "ωB97M-V on a cluster": -4.23}], "agreement": {"margin": 0.03, "all methods but CCSD(T) on a cluster and RPBE and ωB97M-V on a cluster": {"on_each_member's_sign": {"agree": 3, "disagree": 0}, "on_each_pair's_order": {"agree": 3, "disagree": 0}}, "all methods": {"on_each_member's_sign": {"agree": 3, "disagree": 0}, "on_each_pair's_order": {"agree": 3, "disagree": 0}}, "HSE06-D3(BJ) against r²SCAN+rVV10": {"on_each_member's_sign": {"agree": 3, "disagree": 0}, "on_each_pair's_order": {"agree": 3, "disagree": 0}, "mean_difference": 0.22, "mean_absolute_difference_as_percent_of_the_mean_size": 7.1, "mean_absolute_difference_in_changes_between_members_as_percent_of_their_mean_size": 12.4}, "rev-vdW-DF2 against r²SCAN+rVV10": {"on_each_member's_sign": {"agree": 3, "disagree": 0}, "on_each_pair's_order": {"agree": 3, "disagree": 0}, "mean_difference": 0.103, "mean_absolute_difference_as_percent_of_the_mean_size": 3.3, "mean_absolute_difference_in_changes_between_members_as_percent_of_their_mean_size": 5.2}, "RPBE against r²SCAN+rVV10": {"on_each_member's_sign": {"agree": 3, "disagree": 0}, "on_each_pair's_order": {"agree": 3, "disagree": 0}, "mean_difference": -0.207, "mean_absolute_difference_as_percent_of_the_mean_size": 15.5, "mean_absolute_difference_in_changes_between_members_as_percent_of_their_mean_size": 52.1}, "CCSD(T) on a cluster against r²SCAN+rVV10": {"on_each_member's_sign": {"agree": 2, "disagree": 0}, "on_each_pair's_order": {"agree": 1, "disagree": 0}, "mean_difference": 0.225, "mean_absolute_difference_as_percent_of_the_mean_size": 7.3, "mean_absolute_difference_in_changes_between_members_as_percent_of_their_mean_size": 0.4}, "ωB97M-V on a cluster against r²SCAN+rVV10": {"on_each_member's_sign": {"agree": 2, "disagree": 0}, "on_each_pair's_order": {"agree": 1, "disagree": 0}, "mean_difference": 0.115, "mean_absolute_difference_as_percent_of_the_mean_size": 3.8, "mean_absolute_difference_in_changes_between_members_as_percent_of_their_mean_size": 4.1}}}]}